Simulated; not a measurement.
{"formula": "Cu2MnSiS4", "space_group": "Pmn2_1", "property": "electric field gradients and quadrupole couplings", "method": {"name": "r²SCAN", "program": "dft", "known_error": "In our tests on 74 crystals, none a known magnet or with a U, 83 quadrupole couplings lay typically 10% from the measured ones, but small ones can be far off, and in four salts with nearly degenerate d orbitals Fe's Mössbauer splittings were mostly 1.6 to 3 times too large."}, "notes": ["The gradients are for atoms at rest. Vzz is the tensor's principal value of largest size. A coupling is the size of eQVzz/h, for the isotope's tabulated quadrupole moment Q (Stone, IAEA, INDC(NDS)-0833, 2021). A site's number counts its element's sites in the structure's order.", "The gradients are those of the magnetic state, whose order, uneven filling of the orbitals or slight distortion can give a site a gradient or an asymmetry that the structure's symmetry forbids. Where it makes a site's atoms differ, the largest is given. An NQR line leaves out the hyperfine field of that order, which would split it.", "The remaining notes are on the crystal's structure and ground state.", "r²SCAN can choose the wrong magnetic order, or give one to a crystal that really has none."], "caution": "Some of these results are doubtful; see the notes after them.", "structure": {"cell": {"a": 7.491, "b": 6.379, "c": 6.159}, "sites": [["Cu", "4b", 0.2485, 0.1764, 0], ["Mn", "2a", 0, 0.3439, 0.4912], ["Si", "2a", 0, 0.6761, 0.9909], ["S", "2a", 0, 0.3569, 0.8838], ["S", "2a", 0, 0.6904, 0.3389], ["S", "4b", 0.2311, 0.8364, 0.8696]], "relaxed_in": "r²SCAN", "starting_structure": "a calculated one from the Materials Project"}, "values": {"sites": {"Cu": {"Vzz_1e21_V_per_m2": -1.48, "asymmetry": 0.87, "Vzz_axis": "at 41° to its shortest bond (to S)", "isotope": "63Cu", "quadrupole_coupling_size_MHz": 7.86, "highest_NQR_line_MHz": 4.4}, "Mn": {"Vzz_1e21_V_per_m2": 1.92, "asymmetry": 0.13, "isotope": "55Mn", "quadrupole_coupling_size_MHz": 15.3, "highest_NQR_line_MHz": 4.58}, "Si": {"Vzz_1e21_V_per_m2": 0.199, "asymmetry": 0.47}, "S1": {"Vzz_1e21_V_per_m2": 9.33, "asymmetry": 0.14, "isotope": "33S", "quadrupole_coupling_size_MHz": 15.6, "highest_NQR_line_MHz": 7.85}, "S2": {"Vzz_1e21_V_per_m2": 10.4, "asymmetry": 0.06, "isotope": "33S", "quadrupole_coupling_size_MHz": 17.5, "highest_NQR_line_MHz": 8.74}, "S3": {"Vzz_1e21_V_per_m2": 9.22, "asymmetry": 0.07, "isotope": "33S", "quadrupole_coupling_size_MHz": 15.5, "highest_NQR_line_MHz": 7.74}}}, "ground_state": {"method": "r²SCAN", "program": "dft", "energy_above_hull_meV_per_atom": 0, "magnetic_order": "antiferromagnetic"}, "notes_on_the_results": {"notes": ["By Löwdin's projections, Cu's d orbitals hold 9.81 electrons, and dxy + dx²−y² − (dxz + dyz)/2 − dz² is −0.01, with z along the axis of Vzz. These counts move charge from anions to cations, so they compare only between sites with like neighbours, and to about 0.03 electron. A positive imbalance makes Vzz more positive, but uneven p orbitals, which aren't counted, often outweigh it.", "Where the asymmetry is near 1, Vzz's sign and axis say little.", "The remaining notes are on the crystal's structure and ground state.", "Without a U, the gap in r²SCAN of a compound with moments on an open d shell can be several times too narrow."]}, "run_times": {"this_property": ["r²SCAN single point with electric field gradients (32 atoms, 80 k-points, spin-polarised): 44 s on 16 vCPUs (AMD EPYC).", "r²SCAN single point (32 atoms, 80 k-points, spin-polarised): 53 s on 16 vCPUs (AMD EPYC).", "Together these used 26 vCPU-minutes."]}}